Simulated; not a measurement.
{"formula": "Ca3Sn2S7", "space_group": "P6_3", "property": "band gap", "method": {"name": "HSE06, without phonons or spin–orbit coupling, but for the values that name the coupling", "program": "dft", "known_error": "In our tests on 150 semiconductors to which it gave 1 to 4 eV, HSE06 missed the measured gap by 0.3 eV on average, and was up to about 1 eV too narrow in ionic ones."}, "notes": ["The change that spin–orbit coupling makes to the gap is from HSE06 made self-consistent with it.", "Coordinates of k are in the reciprocal axes of the conventional cell."], "values": {"band_gap_eV": 2.51, "gap_type": "direct", "valence_top_at": "K", "conduction_bottom_at": "K", "least_direct_gap_eV": 2.51, "band_gap_with_spin_orbit_eV": 2.5, "gap_type_with_spin_orbit": "indirect, but nearly direct", "least_direct_gap_with_spin_orbit_eV": 2.52}, "structure": {"cell": {"a": 10.52, "c": 6.448}, "sites": [["Ca", "6c", 0.1237, 0.4113, 0], ["Sn", "2a", 0, 0, 0.0167], ["Sn", "2b", "1/3", "2/3", 0.5844], ["S", "2b", "1/3", "2/3", 0.2179], ["S", "6c", 0.057, 0.8449, 0.2652], ["S", "6c", 0.1099, 0.6243, 0.7484]], "relaxed_in": "r²SCAN+rVV10", "starting_structure": "a calculated one from the Open Quantum Materials Database"}, "ground_state": {"method": "r²SCAN+rVV10", "program": "dft", "energy_above_hull_meV_per_atom": 58, "band_gap_eV": 1.83, "band_gap_with_spin_orbit_eV": 1.83, "magnetic_order": "none"}, "notes_on_the_results": {"notes": ["The valence bands are as high at a point near k = (0.33, 0, 0), to within 0.01 eV."]}, "run_times": {"this_property": ["HSE06 single point with band energies, 2 runs (24 atoms, 36 k-points): 31 s (bands at 1 k-point) and 36 s (bands at 2 k-points) on 32 vCPUs (AMD EPYC).", "HSE06 single point with band energies (24 atoms, 12 k-points, bands at 2 k-points): 33 s on 16 vCPUs (AMD EPYC).", "HSE06+SOC single point with band energies (24 atoms, 12 k-points, bands at 2 k-points): 2.8 min on 32 vCPUs (AMD EPYC).", "Together these used 2.2 vCPU-hours."]}}